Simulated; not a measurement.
{"formula": "CsCaScBr6", "space_group": "P312", "property": "relaxed structure and formation energy", "method": {"name": "r²SCAN+rVV10", "program": "dft"}, "notes": ["A learned potential took the relaxation's first steps, and DFT finished it. No distortion of lower symmetry was looked for, except any that an order of spins or orbitals brings, so the crystal may be unstable against one.", "The hull is built from a list of measured and predicted phases of these elements, in the same method. Most of those were relaxed by a learned potential and then loosely by DFT, which in a few left the potential's cell as it was.", "In our tests the cohesive energies of 22 transition metals missed by 0.4 eV per atom on average, and a compound carries its elements' errors in proportion.", "The formation energy is relative to bcc Cs, fcc Ca, hcp Sc (ferromagnetic in r²SCAN+rVV10, unlike the real metal; the moments lower that metal by about 40 meV per Sc atom) and solid Br₂.", "Our list of phases has no other structure of this formula, so none was compared.", "The gap of a halide in r²SCAN+rVV10 is typically 25 to 35% too narrow, by our tests."], "structure": {"cell": {"a": 7.169, "c": 7.909}, "sites": [["Cs", "1a", 0, 0, 0], ["Ca", "1d", "1/3", "2/3", 0.5], ["Sc", "1f", "2/3", "1/3", 0.5], ["Br", "6l", 0.3797, 0.0227, 0.6981]], "relaxed_in": "r²SCAN+rVV10", "before_relaxation": {"source": "a calculated one from the Alexandria database", "space_group": "P312", "cell": {"a": 7.32, "c": 8.051}, "sites": [["Cs", "1a", 0, 0, 0], ["Ca", "1d", "1/3", "2/3", 0.5], ["Sc", "1f", "2/3", "1/3", 0.5], ["Br", "6l", 0.3862, 0.0237, 0.6961]]}}, "values": {"formation_energy_eV_per_atom": -2.089, "energy_above_hull_meV_per_atom": 45, "cohesive_energy_eV_per_atom": 3.88, "band_gap_eV": 3.92, "gap_is_direct": true, "least_direct_gap_eV": 3.92, "density_g_per_cm3": 3.29, "volume_Å3_per_atom": 39.12, "magnetic_order": "none", "dimensions_of_bonding": 3, "is_polar": false, "nearest_neighbours_Å": {"Sc–Br": 2.66, "Ca–Br": 2.87, "Cs–Br": 3.56}, "neighbours": {"Cs": "6 Br at 3.56 Å [CsBr₆ octahedron, angles 80 to 103°]", "Ca": "6 Br at 2.87 Å [CaBr₆ octahedron, angles 79 to 96°]", "Sc": "6 Br at 2.66 Å [ScBr₆ octahedron, angles 87 to 96°]", "Br": "1 Sc at 2.66 Å, 1 Ca at 2.87 Å and 1 Cs at 3.56 Å"}, "lowest_mixture_of_other_formulas": [{"formula": "Cs3Sc2Br9", "space_group": "P6_3/mmc", "share_of_atoms": 0.518, "formation_energy_eV_per_atom": -2.08, "structure_is_from": "the Materials Project"}, {"formula": "CaBr2", "space_group": "R-3m", "share_of_atoms": 0.333, "formation_energy_eV_per_atom": -2.298, "structure_is_from": "Alexandria"}, {"formula": "ScBr3", "space_group": "R-3", "share_of_atoms": 0.148, "formation_energy_eV_per_atom": -1.954, "structure_is_by_analogy": true}], "energy_above_that_mixture_meV_per_atom": 45}, "notes_on_the_results": {"notes": ["Through its 6 Br, Ca shares edges with 3 Sc. Through its 6 Br, Sc shares edges with 3 Ca. That count leaves out Cs.", "The CaBr₂ in the mixture lies 7 meV per atom below a measured form, which is in space group Pnnm (COD 4031227).", "No moments survive from a start with parallel spins.", "The band gap is direct, at M."], "on_the_method": {"known_error": "On compounds with a large volume per atom in our tests, it missed measured formation enthalpies by 0.06 eV per atom and volumes by 1.7% on average. Its competing phases and elements may have used any of our builds. Put on one zero, their energies agreed within 0.13 meV per atom in nine of ten, but about one magnetic run in fifty ended in another state."}}, "run_times": {"relaxation_and_ground_state": ["The learned potential PET-MAD, first guess at the structure, which DFT may not use (9 atoms): 18 s on 4 vCPUs (AMD EPYC).", "r²SCAN+rVV10 single point (9 atoms, 48 k-points, spin-polarised): 11 s on 4 vCPUs (AMD EPYC).", "r²SCAN+rVV10 relaxation (9 atoms, 48 k-points, 7 steps): 32 s on 4 vCPUs (Intel Xeon).", "r²SCAN+rVV10 relaxation (9 atoms, 150 k-points, 2 steps): 6 s on 16 vCPUs (AMD EPYC).", "r²SCAN+rVV10 single point with band energies, 2 runs (9 atoms, 48 k-points): 11 s (bands at 34 k-points) and 37 s (bands at 21 k-points) on 4 vCPUs.", "Together these used 8.9 vCPU-minutes."]}}